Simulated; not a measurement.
{"formula": "Ta4CN3", "space_group": "Pm-3m", "property": "phonon spectrum", "method": {"name": "harmonic phonons by finite displacements in r²SCAN", "program": "Our DFT code for the forces and phonopy 4.13 for the interpolation, with our own scripts for the force constants and sums", "known_error": "In our tests of r²SCAN, 11 of 136 crystals with a measured structure had an imaginary mode, and in 7 crystals whose lowest mode was at 20i to 73i cm⁻¹, VASP's lay within 9 cm⁻¹ of it."}, "notes": ["The force constants are from frozen waves at 5 distinct wavevectors, on a superlattice that is at least 12 Å across.", "The electrons are smeared by 0.15 eV, which weakens any anomaly that comes from the Fermi surface.", "The zone's boundary is listed only where a wave doubles the cell.", "In a metal an imaginary mode can depend on the functional: in our test on a compound without moments, one of about 70i cm⁻¹ in r²SCAN was a real 75 in PBEsol.", "The k-points can move a metal's low modes far: in our tests a denser mesh raised one by half in one metal, and made a large imaginary one real in another.", "The dispersion's lines are in the reciprocal axes of the conventional cell, and run from Γ up to the wave that doubles the primitive cell. A point with * is interpolated, which is least sure for the lowest branches, and can make a real mode imaginary.", "A negative frequency is an imaginary one.", "The values leave out spin–orbit coupling."], "caution": "Some of these results are doubtful; see the notes after them.", "structure": {"cell": {"a": 4.412}, "sites": [["Ta", "1a", 0, 0, 0], ["Ta", "3c", 0, 0.5, 0.5], ["C", "1b", 0.5, 0.5, 0.5], ["N", "3d", 0.5, 0, 0]], "relaxed_in": "r²SCAN", "starting_structure": "an ordered model of a disordered alloy, made by putting other elements into a structure from the Materials Project or the Crystallography Open Database and relaxing it with the learned potential PET-OMat"}, "values": {"has_imaginary_modes": true, "most_imaginary_frequency_cm-1": -192, "most_imaginary_at": "Γ", "highest_frequency_cm-1": 642, "optical_frequencies_at_gamma_cm-1": [-192, -192, -192, 55, 55, 55, 90, 90, 90, 407, 407, 407, 418, 418, 418, 455, 455, 455, 585, 585, 585], "frequencies_at_zone_boundary_cm-1": {"X": [-148, -148, 61, 61, 86, 86, 93, 93, 121, 130, 131, 140, 390, 390, 427, 427, 432, 432, 569, 569, 579, 595, 600, 642], "M": [-44, 92, 93, 93, 98, 102, 102, 103, 103, 109, 121, 121, 386, 420, 420, 524, 538, 548, 571, 578, 578, 595, 637, 637], "R": [9, 57, 57, 75, 75, 75, 79, 79, 79, 105, 105, 105, 465, 528, 528, 528, 559, 559, 581, 581, 581, 620, 620, 620]}, "dispersion_cm-1": {"(ζ, 0, 0)": {"ζ = 0": [-192, -192, -192, 0, 0, 0, 55, 55, 55, 90, 90, 90, 407, 407, 407, 418, 418, 418, 455, 455, 455, 585, 585, 585], "ζ = 1/8*": [-185, -185, -171, 39, 39, 51, 51, 55, 56, 84, 84, 86, 406, 406, 419, 419, 438, 449, 452, 452, 481, 583, 583, 595], "ζ = 1/4*": [-168, -168, -111, -20, -20, 71, 71, 77, 90, 90, 90, 104, 401, 401, 424, 424, 444, 444, 501, 518, 536, 578, 578, 617], "ζ = 3/8*": [-153, -153, 32, 32, 71, 75, 75, 102, 102, 113, 122, 131, 393, 393, 427, 427, 436, 436, 557, 572, 572, 575, 583, 635], "ζ = 1/2": [-148, -148, 61, 61, 86, 86, 93, 93, 121, 130, 131, 140, 390, 390, 427, 427, 432, 432, 569, 569, 579, 595, 600, 642]}, "(ζ, ζ, 0)": {"ζ = 0": [-192, -192, -192, 0, 0, 0, 55, 55, 55, 90, 90, 90, 407, 407, 407, 418, 418, 418, 455, 455, 455, 585, 585, 585], "ζ = 1/8*": [-178, -169, -161, 24, 26, 44, 54, 67, 74, 80, 83, 89, 405, 422, 432, 439, 449, 451, 451, 476, 480, 581, 592, 595], "ζ = 1/4*": [-144, -106, -87, -29, -26, 39, 64, 73, 74, 93, 113, 130, 396, 428, 437, 479, 500, 511, 519, 521, 532, 571, 610, 617], "ζ = 3/8*": [-94, 62, 64, 67, 81, 81, 82, 92, 93, 106, 120, 130, 388, 424, 425, 514, 534, 550, 556, 564, 566, 577, 630, 633], "ζ = 1/2": [-44, 92, 93, 93, 98, 102, 102, 103, 103, 109, 121, 121, 386, 420, 420, 524, 538, 548, 571, 578, 578, 595, 637, 637]}, "(ζ, ζ, ζ)": {"ζ = 0": [-192, -192, -192, 0, 0, 0, 55, 55, 55, 90, 90, 90, 407, 407, 407, 418, 418, 418, 455, 455, 455, 585, 585, 585], "ζ = 1/8*": [-164, -164, -149, -35, 23, 23, 61, 64, 64, 83, 83, 106, 427, 437, 437, 452, 452, 454, 474, 474, 478, 590, 590, 595], "ζ = 1/4": [-98, -98, -64, -58, -46, -46, 30, 74, 74, 98, 98, 146, 456, 492, 492, 508, 509, 509, 519, 519, 526, 605, 605, 616], "ζ = 3/8*": [-24, 42, 42, 43, 63, 63, 80, 80, 81, 84, 84, 121, 468, 523, 523, 528, 544, 544, 565, 565, 566, 617, 617, 621], "ζ = 1/2": [9, 57, 57, 75, 75, 75, 79, 79, 79, 105, 105, 105, 465, 528, 528, 528, 559, 559, 581, 581, 581, 620, 620, 620]}}, "density_of_states": {"bin_width_cm-1": 40, "percent_of_modes": [3, 13, 19, 4, 0, 0, 0, 0, 0, 1, 7, 8, 7, 8, 13, 7, 0], "percent_imaginary": 11.5}, "mean_frequency_cm-1": null, "zero_point_energy_meV_per_atom": null, "vibrational_entropy_J_per_K_mol_atoms": null, "isochoric_heat_capacity_J_per_K_mol_atoms": null}, "ground_state": {"method": "r²SCAN", "program": "our DFT code", "energy_above_hull_meV_per_atom": 284, "magnetic_order": "none"}, "notes_on_the_results": {"notes": ["The imaginary modes weren't calculated again with more k-points, although too few can make one where the bands are steep.", "There are imaginary modes at 4 of the 5 wavevectors that were calculated. The lowest calculated mode is 192i cm⁻¹ at Γ. It has 81% of its kinetic energy on Ta and 18% on N. N moves furthest. So the crystal, as calculated, would distort at 0 K, unless zero-point motion prevents it. Heat can make such a structure stable, which harmonic phonons can't show.", "The sums over the modes don't count as values, since they need every mode to be real. With every imaginary mode, which is 11.5% of all, taken as a real one of the same size, the sums over the zone give a mean frequency of 304 cm⁻¹, a zero-point energy of 56.5 meV per atom, and at 298 K an entropy of 29.3 and a heat capacity of 19.8 J/(K·mol of atoms). The lowest gap in the spectrum runs from 146 to 386 cm⁻¹."]}, "run_times": {"this_property": ["Our DFT code, r²SCAN single point (8 atoms, 1,024 k-points): 9 s on 4 vCPUs (AMD EPYC).", "Our DFT code, r²SCAN single point, 13 runs: from 11 s (8 atoms, 1,024 k-points) to 70 s (32 atoms, 256 k-points) on 16 vCPUs (AMD EPYC), summing to 7.4 min.", "phonopy, phonon spectrum and thermal properties from given force constants (8 atoms): 2 s on 4 vCPUs (AMD EPYC).", "phonopy, phonon density of states from given force constants (8 atoms): 2 s on 4 vCPUs (AMD EPYC).", "phonopy, phonon dispersion from given force constants (8 atoms): 2 s on 4 vCPUs (AMD EPYC).", "Together these used 2.0 vCPU-hours."]}}